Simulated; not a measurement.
{"formula": "KCl", "space_group": "Fm-3m", "property": "relaxed structure and ground state", "method": {"name": "RPBE", "program": "dft", "in_general": "The crystal is relaxed with density functional theory in a plane-wave PAW code, using RPBE, a GGA functional, with spin. DFT starts from a learned potential's guess (PET-MAD or PET-OMat) where that lies near the starting structure, and from the starting structure too where the guess goes far. A few collinear magnetic orders are tried wherever a moment survives, and the relaxation keeps the starting symmetry unless such an order lowers it. All this is at 0 K, for perfectly ordered crystals, without zero-point energy, spin–orbit coupling, a Hubbard U or long-range dispersion forces."}, "structure": {"cell": {"a": 6.582}, "sites": [["K", "4a", 0, 0, 0], ["Cl", "4b", 0.5, 0.5, 0.5]], "relaxed_in": "RPBE", "starting_structure": "a measured one from the Crystallography Open Database", "before_relaxation": {"space_group": "Fm-3m", "cell": {"a": 6.288}, "sites": [["K", "4a", 0, 0, 0], ["Cl", "4b", 0.5, 0.5, 0.5]]}}, "values": {"volume_Å3_per_atom": 35.65, "density_g_per_cm3": 1.74, "formation_energy_eV_per_atom": -1.952, "band_gap_eV": 5.08, "least_direct_gap_eV": 5.08, "magnetic_order": "none"}, "measured": ["Measured at 298 K: a = 6.288 Å (Walker et al., American Mineralogist 89, 204, 2004; COD 9003112). The relaxed volume is 14.7% larger."], "notes_on_the_results": {"notes": ["Relaxed KCl: space group Fm-3m, 2 atoms in the primitive cell, 35.65 Å³ per atom, 1.74 g/cm³", "Neighbours: K has 6 Cl at 3.29 Å [KCl₆ octahedron]. Cl has 6 K at 3.29 Å.", "Formation energy: −1.952 eV per atom, from bcc K (space group Im-3m) and Cl₂ molecules.", "Magnetism: no moments survive from a start with parallel spins.", "Band gap (RPBE): 5.08 eV, direct, at Γ."]}, "run_times": {"this_calculation": ["RPBE single point (2 atoms, 5×5×5 k-mesh, spin-polarised): 3 s on 4 vCPUs (Intel Xeon).", "RPBE relaxation, 3 runs (2 atoms): from 3 s (8×8×8 k-mesh, 2 steps) to 6 s (5×5×5 k-mesh, 5 steps) on 4 vCPUs (Intel Xeon), summing to 13 s.", "RPBE single point with band energies, 2 runs (2 atoms, 5×5×5 k-mesh): 1 s (bands at 2 k-points) and 5 s (bands at 47 k-points) on 4 vCPUs (Intel Xeon).", "Together these used 88 vCPU-seconds."]}}